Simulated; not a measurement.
{"formula": "C12H12N2Te2", "space_group": "P-1", "property": "band gap under pressure", "method": {"name": "r²SCAN+rVV10, from cells of slightly less and more volume with the shape and atoms relaxed, at 0 K", "program": "dft", "known_error": "In our tests of r²SCAN on nine mostly stiff crystals without moments, the gap's dE/d ln V was on average 1.0 eV from the measured one and its dE/dP 7 meV per GPa, though a soft crystal's error per GPa can be many times that."}, "notes": ["Its molecules, chains or layers are only weakly bound to one another, so the modulus, and any slope per GPa, is rough.", "The slopes leave out spin–orbit coupling, which can change them."], "caution": "The crystal's structure or ground state is in some doubt; see the notes after the results.", "values": {"gap_slope_with_pressure_meV_per_GPa": -143, "gap_slope_with_log_volume_eV": 1.52, "least_direct_gap_slope_with_log_volume_eV": 1.37, "hydrostatic_bulk_modulus_GPa": 10.6}, "structure": {"cell": {"a": 6.725, "b": 7.425, "c": 7.666, "alpha": 63.83, "beta": 67.42, "gamma": 87.57}, "sites": [["C", "2i", 0.0222, 0.1783, 0.1352], ["C", "2i", 0.0616, 0.7147, 0.0179], ["C", "2i", 0.074, 0.3358, 0.7723], ["C", "2i", 0.2832, 0.2854, 0.7209], ["C", "2i", 0.2852, 0.6587, 0.958], ["C", "2i", 0.3509, 0.183, 0.8838], ["H", "2i", 0.0148, 0.4156, 0.6493], ["H", "2i", 0.3108, 0.5833, 0.858], ["H", "2i", 0.3113, 0.5551, 0.0989], ["H", "2i", 0.3912, 0.3246, 0.558], ["H", "2i", 0.4111, 0.7925, 0.8681], ["H", "2i", 0.5137, 0.1422, 0.8513], ["N", "2i", 0.2223, 0.1284, 0.088], ["Te", "2i", 0.1732, 0.915, 0.5372]], "relaxed_in": "r²SCAN+rVV10", "starting_structure": "a measured one from the Crystallography Open Database"}, "ground_state": {"method": "r²SCAN+rVV10", "program": "dft", "energy_above_hull_meV_per_atom": 209, "band_gap_eV": 1.55, "band_gap_with_spin_orbit_eV": 1.54, "magnetic_order": "none"}, "notes_on_the_results": {"notes": ["With 2% less and more volume (steps of 0.02 in ln V), and the shape and atoms relaxed, the pressure changes by +0.23 and −0.19 GPa, which is a bulk modulus of 10.6 GPa. Each 1% of volume changes a by 0.32%, b by 0.38% and c by 0.31%, and the angles too.", "The r²SCAN+rVV10 gap changes by −31 meV when squeezed and by +30 meV when stretched, so dE/d ln V is 1.52 eV and dE/dP is −143.0 meV per GPa.", "The least direct gap changes by −28 meV when squeezed and by +27 meV when stretched, so its dE/d ln V is 1.37 eV and its dE/dP is −128.6 meV per GPa.", "The remaining notes are on the crystal's structure and ground state.", "In our tests on crystals of molecules, so narrow a gap in r²SCAN+rVV10 was typically 25 to 40% narrower than HSE06's, which may itself be too narrow."]}, "run_times": {"this_property": ["r²SCAN+rVV10 relaxation in a fixed cell, 11 runs (28 atoms, 150 k-points): from 25 s (4 steps) to 2.1 min (9 steps) on 16 vCPUs, summing to 9.8 min.", "r²SCAN+rVV10 single point with band energies, 3 runs (28 atoms, 36 k-points, bands at 39 k-points): 7 to 11 s each on 16 vCPUs (Intel Xeon), summing to 28 s.", "Together these used 2.7 vCPU-hours."]}}